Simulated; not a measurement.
{"reaction": "SnBr4 + HF → SnFBr3 + HBr", "what": "Exchange of Br in tin tetrabromide with HF, in the gas", "about": "Each species is calculated as one uncharged molecule in vacuum, in its lowest form found, whatever its form in a real solid, liquid or vapour. Molecules are chosen to fill series, and some have never been made.", "series": ["Exchange of Br in MBr4 with HF, in the gas", "Exchange of X in SnX4 with HF, in the gas", "Exchange of Br in SnBr4 with a co-reactant, in the gas"], "method": {"program": "The DFT code, in Gaussian basis sets, with all electrons and scalar relativity (X2C).", "structures": "Shapes, conformers and spins were searched with the learned potential OrbMol-v2. The lowest few of each spin were then relaxed in PBE0-D3(BJ), which also gave the harmonic vibrations. That used x2c-TZVPPall on C and H, and the energies' basis on other atoms.", "energies": "Single points on those structures, each with a search for lower electronic states, in x2c-TZVPPall (quadruple zeta from K on) with added diffuse functions, and with no counterpoise correction. Open shells are unrestricted, and so is a singlet where that lowers it. Each species has the spin that is lowest in ωB97M-V, which is the main method. ωB97M(2) is a double hybrid.", "CCSD(T)": "On restricted Hartree–Fock orbitals, in x2c-TZVPPall, plus MP2's change on going to x2c-QZVPPall with added diffuse functions. Hf to Hg instead have cc-pwCVTZ-PP and cc-pwCVQZ-PP, with core potentials. The valence is correlated, with any shells just under it, and the rest is frozen. It isn't extrapolated to a complete basis.", "thermal_terms": "An ideal gas at 1 bar, of rigid rotors with PBE0-D3(BJ)'s unscaled harmonic vibrations. The entropy of modes under about 100 cm⁻¹ is damped by Grimme's formula. Only one conformer counts, so entropies and free energies of floppy molecules are rough. All the methods share these terms, and the spin–orbit shift.", "charges_and_bond_orders": "Intrinsic charges and spin populations come from the DFT code's own form of intrinsic atomic orbitals, and bond orders are Wiberg–Mayer indices in similar orbitals.", "spin_orbit_coupling": "Its shift is that of self-consistent two-component PBE0, in a triple-zeta basis with spin–orbit core potentials on heavy atoms. A light degenerate radical has its first-order lowering instead, and a free F, Cl or Br atom has its hydride's shift plus that lowering (an atom's from the DFT code's built-in PBE atom)."}, "check_against_measurements": "This reaction counts as unchecked, as the check had too few cases like it. On 30 measured exchange enthalpies (nearly all the mean, per ligand, of replacing all of a centre's halides, methyls or hydrides with HF or water), ωB97M-V is off by a mean of 5 kJ/mol (11%), and passes the marks that were set beforehand.", "check_of_the_search": "Of 139 random reactions that were searched again, with 2.5 times the effort and other random starts, 0 of 263 species and 2 of 32 saddles came out over 4 kJ/mol lower. The largest fall in a barrier was 41 kJ/mol (13%). The reaction enthalpies moved by a mean of 0.1 kJ/mol (0.04%). That leaves out 1 whose repeat hadn't ended.", "products_less_reactants": {"enthalpy_at_298_K_kJ_per_mol": {"ωB97M-V": 42.6, "PBE0-D3(BJ)": 52.1, "r²SCAN-D4": 38.4, "ωB97M(2)": 45.2, "CCSD(T)": 49.1}, "agreement": "The 5 values agree on its sign. They span 14 kJ/mol, or 32% of ωB97M-V's.", "its_parts_kJ_per_mol": {"ωB97M-V electronic energy": 49.3, "spin–orbit shift": 0.7, "PBE0-D3(BJ) zero-point energy": -5.8, "heating to 298 K": -1.6}, "PBE0-D3(BJ)_entropy_at_298_K_J_per_mol_K": 20, "ωB97M-V_Gibbs_energy_at_1_bar_kJ_per_mol": {"298 K": 37, "500 K": 32, "700 K": 26}, "D3(BJ)_dispersion's_part_of_PBE0's_value_kJ_per_mol": 5.9}, "barrier": {"path": "One step, in the reactant's spin, in which one molecule of the co-reactant binds to the centre, and passes a hydrogen to the leaving ligand's donor atom. No other mechanism was searched, and one may be faster. Any complex of the two reactants isn't calculated here. Where a Lewis acid meets a base such as NH3 or H2O, the barrier from their complex can be higher by 100 kJ/mol or more.", "search": "It's the lowest found in 16 tries with the learned potential OrbMol-v2, refined in PBE0-D3(BJ). It was followed downhill to both sides in PBE0-D3(BJ) too.", "check_against_measurements": "This kind of step is unchecked, as the check had no such case. A check on 9 measured activation energies (of β-hydride elimination from alkyls of B, Al and Ga, and of the decay of SiH4, Si2H6 and GeH4) missed its marks, as only 5 gave a saddle in PBE0. With ωB97M-V added for such saddles, 9 of the same cases give one, and ωB97M-V is off by a mean of 10 kJ/mol (6.3%), and most on Si2H6, whose saddle lies under its products. Its changes between like molecules are 83% off, and too few are clear for a verdict.", "from_the_separate_reactants_to_the_saddle_without_tunnelling": {"enthalpy_at_298_K_kJ_per_mol": {"ωB97M-V": 73.2, "PBE0-D3(BJ)": 70.7, "r²SCAN-D4": 53.7, "ωB97M(2)": 78.9, "CCSD(T)": 83.9}, "agreement": "The 5 values agree on its sign. They span 30 kJ/mol, or 41% of ωB97M-V's.", "its_parts_kJ_per_mol": {"ωB97M-V electronic energy": 83.7, "spin–orbit shift": 0.4, "PBE0-D3(BJ) zero-point energy": -5.9, "heating to 298 K": -4.9}, "PBE0-D3(BJ)_entropy_at_298_K_J_per_mol_K": -127, "ωB97M-V_Gibbs_energy_at_1_bar_kJ_per_mol": {"298 K": 111, "500 K": 137, "700 K": 164}, "D3(BJ)_dispersion's_part_of_PBE0's_value_kJ_per_mol": -5.6}, "saddle_in_PBE0-D3(BJ)": {"imaginary_wavenumber_cm⁻¹": 454, "breaking": [{"bond": "F–H", "length_Å": 1.235, "order": 0.29}, {"bond": "Sn–Br", "length_Å": 2.923, "order": 0.32}], "forming": [{"bond": "Br–H", "length_Å": 1.612, "order": 0.59}, {"bond": "Sn–F", "length_Å": 2.056, "order": 0.37}], "moving_hydrogen's_intrinsic_charge_e": 0.3, "centre's_intrinsic_charge_e": 1.2, "atoms_Å": "Sn 0.000 0.000 0.000; Br -1.860 -1.160 -1.072; Br 2.003 -1.063 -0.943; Br -1.797 2.251 0.494; Br 0.321 -0.172 2.413; F 0.533 1.785 -0.869; H -0.460 2.351 -0.400"}}, "rates": {"method": "Transition-state theory for this one path, with no tunnelling or recrossing, for a free precursor molecule in 100 Pa of the co-reactant. It's capped where the step or its reverse would outrun the collisions of hard spheres 5 Å across. Where the two bind by over about 90 kJ/mol, most of the precursor can be held as their complex, and reacts more slowly than this. It's the forward rate alone, in the high-pressure limit, so a small molecule at a reactor's pressure can be far slower, and a surface far faster. The rates aren't checked against measurements, and an error of 10 kJ/mol changes one 8-fold at 300 °C. The methods share their entropies, whose error can be tenfold too, and isn't in the spread.", "200 °C": {"log10_of_the_rate_per_s": {"ωB97M-V": -4.8, "PBE0-D3(BJ)": -4.5, "r²SCAN-D4": -2.6, "ωB97M(2)": -5.4, "CCSD(T)": -6.0}, "spread_across_methods_in_powers_of_ten": 3.3, "in_ωB97M-V": {"set_by": "the saddle", "ΔH_kJ_per_mol": 73, "log10_of_the_prefactor_of_exp(−ΔH/RT)_per_s": 3.2}}, "300 °C": {"log10_of_the_rate_per_s": {"ωB97M-V": -3.3, "PBE0-D3(BJ)": -3.1, "r²SCAN-D4": -1.5, "ωB97M(2)": -3.8, "CCSD(T)": -4.3}, "spread_across_methods_in_powers_of_ten": 2.8, "in_ωB97M-V": {"set_by": "the saddle", "ΔH_kJ_per_mol": 73, "log10_of_the_prefactor_of_exp(−ΔH/RT)_per_s": 3.3}}, "400 °C": {"log10_of_the_rate_per_s": {"ωB97M-V": -2.3, "PBE0-D3(BJ)": -2.1, "r²SCAN-D4": -0.8, "ωB97M(2)": -2.7, "CCSD(T)": -3.1}, "spread_across_methods_in_powers_of_ten": 2.3, "in_ωB97M-V": {"set_by": "the saddle", "ΔH_kJ_per_mol": 73, "log10_of_the_prefactor_of_exp(−ΔH/RT)_per_s": 3.4}}}, "species": [{"species": "SnBr4", "name": "tin tetrabromide", "formula": "Br4Sn", "spin": "singlet", "starts_relaxed": {"by the learned potential": 16, "by DFT, until clearly higher": 3}, "in_PBE0-D3(BJ)": {"bonds_to_the_centre": [{"ligand": "Br", "count": 4, "distances_Å": {"Sn–Br": 2.445}, "bond_order": 0.88, "relaxed_force_constant_N_per_m": 203, "ligand's_intrinsic_charge_e": -0.26}], "angles_degrees": {"Br–Sn–Br": [109, 110]}, "centre's_charge_e": {"intrinsic": 1.03, "Bader": 1.76}, "dipole_moment_D": 0.01, "highest_filled_level_eV": -8.89, "orbital_gap_eV": 5.48, "zero_point_energy_kJ_per_mol": 8.6, "entropy_at_298_K_J_per_mol_K": 400, "strongest_harmonic_infrared_bands_[cm⁻¹,km/mol]": [[281, 125]], "atoms_Å": "Sn 0.000 0.000 0.000; Br -1.620 -1.107 -1.460; Br 2.194 -0.003 -1.079; Br -0.708 2.305 0.408; Br 0.134 -1.192 2.130"}}, {"species": "HF", "name": "hydrogen fluoride", "formula": "HF", "smiles": "F", "spin": "singlet"}, {"species": "SnFBr3", "name": "tribromofluorotin", "formula": "Br3FSn", "spin": "singlet", "starts_relaxed": {"by the learned potential": 16, "by DFT, until clearly higher": 3}, "in_PBE0-D3(BJ)": {"bonds_to_the_centre": [{"ligand": "F", "count": 1, "distances_Å": {"Sn–F": 1.901}, "bond_order": 0.59, "relaxed_force_constant_N_per_m": 395, "ligand's_intrinsic_charge_e": -0.58}, {"ligand": "Br", "count": 3, "distances_Å": {"Sn–Br": 2.433}, "bond_order": 0.91, "relaxed_force_constant_N_per_m": 212, "ligand's_intrinsic_charge_e": -0.25}], "angles_degrees": {"Br–Sn–Br": [112], "Br–Sn–F": [107]}, "centre's_charge_e": {"intrinsic": 1.32, "Bader": 2.0}, "dipole_moment_D": 1.5, "highest_filled_level_eV": -9.08, "orbital_gap_eV": 5.71, "zero_point_energy_kJ_per_mol": 11.7, "entropy_at_298_K_J_per_mol_K": 395, "strongest_harmonic_infrared_bands_[cm⁻¹,km/mol]": [[139, 29], [235, 2], [292, 103], [640, 75]], "atoms_Å": "Sn 0.000 0.000 0.000; F 1.403 -0.992 -0.812; Br 0.798 2.288 0.221; Br -0.425 -1.036 2.160; Br -1.918 -0.162 -1.488"}}, {"species": "HBr", "name": "hydrogen bromide", "formula": "HBr", "smiles": "Br", "spin": "singlet"}], "run_times": ["search over shapes, conformers and spins, with the learned potential OrbMol-v2, 4 runs (2 to 5 atoms): 10 to 19 s each on 4 vCPUs (AMD EPYC).", "PBE0-D3(BJ) relaxations and vibrations, in the DFT code (5 atoms): 225 s on 8 vCPUs (AMD EPYC).", "single points in four functionals, with PBE0's charges and bond orders, in the DFT code, 2 runs (5 to 7 atoms): 47 to 130 s each on 8 vCPUs (AMD EPYC).", "PBE0-D3(BJ) relaxations and vibrations, in the DFT code, 3 runs (2 to 5 atoms): 4 to 638 s each on 4 vCPUs (AMD EPYC).", "single points in four functionals, with PBE0's charges and bond orders, in the DFT code, 3 runs (2 to 5 atoms): 9 to 149 s each on 4 vCPUs (AMD EPYC).", "PBE0 single points without and with spin–orbit coupling, in the DFT code, 5 runs (2 to 7 atoms): 3 to 28 s each on 4 vCPUs (AMD EPYC).", "CCSD(T) in a triple-zeta basis, and MP2 in a quadruple-zeta one, in the DFT code, 3 runs (5 to 7 atoms): 59 to 199 s each on 16 vCPUs (AMD EPYC).", "CCSD(T) in a triple-zeta basis, and MP2 in a quadruple-zeta one, in the DFT code, 2 runs (2 atoms): 3 s each on 4 vCPUs (AMD EPYC).", "search for the saddle point, with the learned potential OrbMol-v2 (7 atoms): 56 s on 4 vCPUs (AMD EPYC).", "PBE0-D3(BJ) saddle search and vibrations, in the DFT code (7 atoms): 828 s on 8 vCPUs (AMD EPYC)."]}